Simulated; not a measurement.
{"material": "amorphous SiO₂/largely crystalline HfO₂ with an oxide layer of 75% Ca and 25% Sc", "family": "dipole layers between amorphous silica and largely crystalline hafnia", "design": {"dopant": "Ca", "codopant": "Sc", "share": 25}, "added_cations_1e14_per_cm2": {"Ca": 5.44, "Sc": 1.81}, "method": "Learned potentials made this structure. NEP89 quenched the two films, and PET-MAD relaxed them, and then, with every mass set to 25 u, melted the middle of the stack at 5000 K, held it at 3200 K for 4.5 ps, cooled it to 1400 K in 9 ps and then to 100 K, and relaxed it. r²SCAN at 500 eV (PAW, Γ point, dipole correction) then relaxed it for up to 12 steps, towards 0.12 eV/Å. Atoms tagged 0 stayed where the potentials put them, and those tagged 2 moved as one body. The undoped stacks' and crystalline oxides' values were calculated beforehand in the DFT code, with the same PAW files. A threshold shift is the vacuum step of a blank, which is the same stack with a layer of HfO₂, less this stack's.", "check_against_measurements": "This method missed its check: for six elements, differences between mean shifts were 0.32 V off, where 0.25 was allowed and predicting no change gives 0.44. That supports a large change's direction, and not its size. The other quantities are unchecked. No measured shift was compared for Ca. Measured with Sc alone, in other stacks: −0.05 V for a whole film of its oxide, with fixed charge taken out (Adachi et al., ECS Transactions 11(4), 157, 2007).", "limits": "There is no silicon channel, gate metal or fixed charge, and the layer was put at the interface by hand. The potentials have no explicit long-range electrostatics. PET-MAD's energies favour large dipoles more than r²SCAN's do, so it probably exaggerates differences between layers. The slab's free faces can set its gap. The melt's height is fixed by an assumed volume for each oxide, which the added thickness mostly repeats.", "note": "This is one small glass. Its step scatters from glass to glass by 0.6 to 1.2 V, depending on the layer, so only the mean of many is a prediction. A state's shares are as the DFT code divides it among the atoms, and another division would give other shares.", "zero_of_the_shifts": "The blank only adds HfO₂ to HfO₂, which should shift nothing, yet its vacuum step lies 0.26 ± 0.05 V from that of the stack with no layer, for an unknown cause. So the zero of these shifts is unsure by about that much, and those from the blank were mostly more negative than the measured ones.", "threshold_shift_of_all_cells_V": {"mean": -0.64, "standard_error": 0.078, "cells": 128, "mean_from_the_stack_with_no_layer": -0.376}, "r2SCAN": {"vacuum_step_hafnia_less_silica_eV": -0.485, "slab_gap_eV": 4.108, "highest_filled_state_shares": {"O": 0.95, "Si": 0.0, "Hf": 0.04, "Sc": 0.0, "Ca": 0.0}, "lowest_empty_state_shares": {"O": 0.6, "Si": 0.11, "Hf": 0.11, "Sc": 0.04, "Ca": 0.14}, "threshold_shift_V": -1.305, "largest_force_left_eV_per_angstrom": 0.072, "dopants": {"Ca": {"effective_coordination_number": 4.52, "oxygen_bond_angstrom": 2.349, "share_of_its_oxygens_on_Si": 0.42, "share_of_its_oxygens_on_Hf": 0.65}, "Sc": {"effective_coordination_number": 4.31, "oxygen_bond_angstrom": 2.048, "share_of_its_oxygens_on_Si": 0.22, "share_of_its_oxygens_on_Hf": 0.67}}, "Si_O_Si_bridges": 45, "oxygens_on_one_Si": 7, "O_O_bonds": 0}, "structure_from_the_learned_potentials": {"cell_angstrom": [10.5, 10.5, 29.0], "elements": "O O Si O Si O Si O O O O Si O Si O O Si O O O O O O Si O O O O Si O O O Si Si Si O O Si O O Si O Si O O Si Si O O Si O Si Si O Si Si O O O O O O O O O O O Si O O Si Si Hf O O Hf O Hf Hf O O O O O O Hf O Hf O O O O O Hf Hf O Hf Hf O O Hf Hf O O Hf Hf Hf O O Hf O Hf O O O O O O Hf Hf O O O Hf O Hf O O O O O O O O O O O O Hf O O O Hf Hf Sc Ca O Ca O O Ca Ca Sc O O O O O Ca O Ca", "tags": "11100011000100101010111111001111011110100100110001010000101110011011010122222211221222221121222212211121121121211122221212121121112111112112112111111111111111111", "positions_angstrom": [[7.81, 3.424, 10.481], [5.281, 5.047, 9.937], [2.015, 7.271, 11.446], [10.055, 2.446, 9.186], [4.059, 4.326, 6.236], [10.076, 6.903, 8.028], [4.944, 7.864, 11.442], [10.05, 1.296, 14.294], [9.13, 8.247, 6.149], [6.52, 6.773, 7.991], [8.006, 0.011, 6.081], [5.547, 0.101, 11.688], [5.602, 4.932, 6.17], [1.937, 6.441, 5.928], [9.198, 10.076, 12.669], [5.473, 0.71, 6.818], [7.637, 6.647, 11.916], [7.048, 4.171, 8.223], [8.747, 7.822, 12.134], [9.766, 10.467, 7.934], [9.027, 0.209, 10.339], [5.59, 1.205, 12.796], [5.43, 8.007, 9.932], [3.893, 1.418, 9.567], [4.62, 2.834, 9.438], [3.601, 6.98, 11.444], [3.003, 5.303, 5.39], [2.064, 6.485, 7.553], [9.973, 0.991, 12.702], [8.084, 5.53, 13.008], [2.617, 4.54, 10.134], [6.129, 7.177, 12.321], [3.913, 1.186, 6.662], [8.444, 9.362, 11.231], [6.87, 4.578, 9.798], [3.004, 1.37, 13.544], [1.409, 5.869, 12.118], [9.46, 9.825, 6.444], [7.557, 5.895, 10.474], [7.665, 1.368, 8.276], [1.809, 9.397, 6.185], [8.12, 8.287, 9.932], [6.841, 5.403, 7.167], [6.835, 9.361, 8.194], [6.909, 9.76, 11.613], [1.438, 4.508, 11.223], [6.793, 7.977, 9.05], [0.389, 10.054, 5.66], [3.007, 0.001, 5.953], [7.579, 5.24, 14.562], [3.948, 2.685, 5.944], [3.981, 4.3, 9.266], [1.074, 7.456, 8.388], [0.328, 6.162, 5.623], [9.141, 1.09, 8.95], [9.542, 6.713, 6.501], [7.118, 3.718, 14.724], [3.537, 4.511, 7.717], [5.017, 0.422, 10.155], [6.728, 6.518, 15.12], [10.426, 4.426, 10.68], [3.166, 1.264, 8.108], [1.465, 8.93, 7.748], [9.528, 2.343, 11.948], [4.486, 9.321, 12.115], [2.218, 7.992, 5.423], [1.0, 0.679, 12.21], [9.41, 3.167, 10.561], [8.254, 5.712, 6.388], [2.771, 1.55, 10.717], [6.946, 0.243, 7.324], [2.22, 1.752, 12.204], [9.775, 8.831, 23.173], [2.771, 2.334, 21.604], [8.02, 4.738, 23.599], [8.023, 0.924, 22.084], [9.769, 2.336, 21.601], [4.522, 0.924, 22.087], [8.187, 6.926, 16.757], [7.958, 0.946, 19.876], [2.771, 7.581, 21.588], [1.023, 9.976, 23.605], [8.111, 6.432, 20.004], [8.026, 9.98, 23.605], [9.773, 5.054, 21.785], [6.273, 8.832, 23.177], [6.271, 10.308, 21.795], [1.024, 6.169, 22.067], [9.759, 6.246, 17.782], [10.264, 10.352, 17.124], [4.519, 9.979, 23.61], [8.978, 8.126, 15.275], [9.778, 7.582, 21.585], [2.773, 3.587, 23.186], [6.272, 3.59, 23.181], [8.02, 2.294, 23.556], [1.313, 10.137, 18.434], [9.771, 3.588, 23.183], [9.774, 10.308, 21.789], [8.804, 1.934, 17.69], [4.558, 10.37, 18.289], [6.491, 5.387, 19.498], [4.524, 2.292, 23.561], [3.825, 8.843, 14.828], [6.331, 2.272, 19.46], [1.023, 0.923, 22.083], [9.577, 2.47, 19.432], [0.409, 3.804, 18.914], [1.023, 7.533, 23.543], [9.83, 7.53, 19.466], [1.023, 4.732, 23.601], [0.842, 5.033, 17.417], [6.026, 9.328, 17.323], [3.281, 9.114, 19.199], [6.273, 5.055, 21.779], [8.025, 7.539, 23.538], [6.268, 2.334, 21.6], [2.774, 5.052, 21.787], [2.912, 7.141, 19.197], [8.023, 6.172, 22.065], [0.718, 3.612, 16.125], [4.524, 4.736, 23.601], [7.784, 3.721, 19.646], [2.772, 8.83, 23.175], [0.873, 1.262, 19.682], [9.792, 9.963, 15.277], [1.018, 2.289, 23.558], [4.621, 6.258, 19.908], [6.61, 5.885, 17.616], [5.196, 3.832, 18.814], [6.275, 7.585, 21.586], [1.584, 6.141, 15.379], [2.95, 0.661, 17.523], [1.507, 8.064, 17.664], [0.307, 9.168, 19.758], [1.079, 6.452, 19.872], [4.526, 7.538, 23.538], [8.48, 8.51, 18.098], [7.837, 0.001, 17.682], [2.773, 10.306, 21.792], [2.716, 5.038, 18.13], [4.633, 1.119, 19.914], [4.523, 6.171, 22.066], [2.496, 7.777, 15.978], [4.568, 5.098, 17.143], [9.128, 2.892, 15.702], [1.766, 3.337, 12.333], [2.639, 2.881, 19.34], [4.204, 3.989, 15.607], [8.97, 5.374, 15.444], [2.254, 4.002, 14.648], [5.426, 2.31, 14.711], [2.615, 9.75, 13.585], [1.373, 7.421, 9.972], [1.595, 8.389, 12.471], [3.914, 7.065, 17.193], [1.172, 9.158, 14.915], [6.131, 1.271, 17.748], [10.322, 6.967, 13.855], [7.868, 0.082, 15.7], [6.092, 8.762, 15.073]]}, "structure_after_r2SCAN": {"cell_angstrom": [10.5, 10.5, 29.0], "elements": "O O Si O Si O Si O O O O Si O Si O O Si O O O O O O Si O O O O Si O O O Si Si Si O O Si O O Si O Si O O Si Si O O Si O Si Si O Si Si O O O O O O O O O O O Si O O Si Si Hf O O Hf O Hf Hf O O O O O O Hf O Hf O O O O O Hf Hf O Hf Hf O O Hf Hf O O Hf Hf Hf O O Hf O Hf O O O O O O Hf Hf O O O Hf O Hf O O O O O O O O O O O O Hf O O O Hf Hf Sc Ca O Ca O O Ca Ca Sc O O O O O Ca O Ca", "tags": "11100011000100101010111111001111011110100100110001010000101110011011010122222211221222221121222212211121121121211122221212121121112111112112112111111111111111111", "positions_angstrom": [[7.806, 3.438, 10.476], [5.273, 5.039, 9.929], [1.964, 7.299, 11.449], [10.055, 2.446, 9.186], [4.059, 4.326, 6.236], [10.076, 6.903, 8.028], [4.898, 7.9, 11.417], [9.921, 1.304, 14.316], [9.13, 8.247, 6.149], [6.52, 6.773, 7.991], [8.006, 0.011, 6.081], [5.504, 0.126, 11.622], [5.602, 4.932, 6.17], [1.937, 6.441, 5.928], [9.15, 10.097, 12.665], [5.473, 0.71, 6.818], [7.578, 6.67, 11.912], [7.048, 4.171, 8.223], [8.681, 7.846, 12.137], [9.766, 10.467, 7.934], [9.037, 0.211, 10.333], [5.481, 1.331, 12.613], [5.417, 8.008, 9.91], [3.854, 1.405, 9.578], [4.568, 2.829, 9.486], [3.554, 7.025, 11.414], [3.003, 5.303, 5.39], [2.064, 6.485, 7.553], [9.918, 1.016, 12.727], [7.992, 5.572, 13.034], [2.598, 4.567, 10.128], [6.069, 7.193, 12.297], [3.913, 1.186, 6.662], [8.413, 9.384, 11.23], [6.861, 4.585, 9.8], [2.948, 1.399, 13.585], [1.385, 5.893, 12.121], [9.46, 9.825, 6.444], [7.537, 5.911, 10.469], [7.665, 1.368, 8.276], [1.809, 9.397, 6.185], [8.116, 8.299, 9.928], [6.841, 5.403, 7.167], [6.835, 9.361, 8.194], [6.885, 9.818, 11.584], [1.425, 4.538, 11.226], [6.793, 7.977, 9.05], [0.389, 10.054, 5.66], [3.007, 0.001, 5.953], [7.332, 5.236, 14.532], [3.948, 2.685, 5.944], [3.962, 4.301, 9.275], [1.074, 7.456, 8.388], [0.328, 6.162, 5.623], [9.141, 1.09, 8.95], [9.542, 6.713, 6.501], [6.848, 3.721, 14.6], [3.537, 4.511, 7.717], [4.975, 0.372, 10.072], [6.442, 6.494, 15.056], [10.417, 4.44, 10.67], [3.166, 1.264, 8.108], [1.465, 8.93, 7.748], [9.51, 2.367, 11.948], [4.49, 9.348, 12.11], [2.218, 7.992, 5.423], [0.955, 0.712, 12.27], [9.407, 3.181, 10.555], [8.254, 5.712, 6.388], [2.735, 1.505, 10.735], [6.946, 0.243, 7.324], [2.198, 1.761, 12.219], [9.402, 8.727, 23.121], [2.398, 2.23, 21.552], [7.647, 4.634, 23.548], [7.65, 0.819, 22.033], [9.396, 2.232, 21.549], [4.149, 0.819, 22.036], [7.805, 6.925, 16.768], [7.598, 0.86, 19.803], [2.398, 7.477, 21.536], [0.65, 9.871, 23.553], [7.749, 6.338, 19.95], [7.653, 9.876, 23.554], [9.4, 4.95, 21.733], [5.9, 8.728, 23.125], [5.898, 10.204, 21.744], [0.651, 6.065, 22.016], [9.394, 6.247, 17.757], [9.946, 10.25, 17.097], [4.146, 9.875, 23.558], [8.647, 8.11, 15.266], [9.405, 7.478, 21.533], [2.4, 3.483, 23.134], [5.899, 3.486, 23.129], [7.648, 2.19, 23.505], [1.006, 10.067, 18.402], [9.398, 3.484, 23.131], [9.401, 10.204, 21.737], [8.504, 1.874, 17.641], [4.259, 10.197, 18.176], [6.14, 5.289, 19.461], [4.151, 2.188, 23.509], [3.56, 8.758, 14.786], [5.93, 2.159, 19.414], [0.65, 0.818, 22.031], [9.213, 2.416, 19.399], [0.019, 3.783, 18.91], [0.65, 7.429, 23.492], [9.479, 7.488, 19.447], [0.65, 4.628, 23.549], [0.469, 5.012, 17.42], [5.768, 9.21, 17.176], [2.992, 9.029, 19.2], [5.9, 4.951, 21.728], [7.652, 7.435, 23.487], [5.895, 2.23, 21.549], [2.402, 4.948, 21.735], [2.547, 7.08, 19.199], [7.65, 6.068, 22.014], [0.364, 3.58, 16.141], [4.151, 4.632, 23.55], [7.404, 3.614, 19.601], [2.399, 8.726, 23.124], [0.549, 1.213, 19.582], [9.502, 9.93, 15.231], [0.645, 2.185, 23.506], [4.248, 6.14, 19.866], [6.252, 5.814, 17.582], [4.821, 3.735, 18.772], [5.902, 7.481, 21.535], [1.297, 6.089, 15.375], [2.664, 0.285, 17.252], [1.191, 7.972, 17.639], [0.07, 9.068, 19.751], [0.704, 6.354, 19.827], [4.153, 7.434, 23.487], [8.14, 8.489, 18.12], [7.536, -0.043, 17.63], [2.4, 10.202, 21.74], [2.35, 4.993, 18.1], [4.244, 1.002, 19.815], [4.15, 6.067, 22.014], [2.22, 7.722, 15.975], [4.222, 5.039, 17.142], [8.802, 2.832, 15.667], [1.742, 3.347, 12.314], [2.275, 2.969, 19.41], [3.907, 3.933, 15.597], [8.658, 5.347, 15.493], [1.945, 3.904, 14.708], [5.14, 2.325, 14.571], [2.349, 9.764, 13.658], [1.339, 7.411, 9.963], [1.523, 8.466, 12.392], [3.609, 7.014, 17.197], [0.874, 9.068, 14.872], [5.803, 1.154, 17.697], [10.067, 6.9, 13.951], [7.614, 0.116, 15.624], [5.834, 8.732, 14.927]]}, "run_times": ["melt and quench of 2 cells with the learned potential PET-MAD, 64 runs (161 atoms): 2,062 to 7,058 s each on 4 vCPUs (AMD EPYC, Intel Xeon).", "r²SCAN relaxation, 128 runs (161 atoms): 92 to 856 s each on 16 vCPUs (AMD EPYC, Intel Xeon).", "HSE06 single point, 4 runs (161 atoms): 427 to 442 s each on 16 vCPUs (AMD EPYC)."]}